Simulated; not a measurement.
{"series": "Mo adatoms on faces of W", "what_changes": "the face", "about": "These values are gathered from the members' own records, and the series may have further members that aren't given here. A pair of members is compared in the methods that have both. The methods disagree on it if two put it in opposite orders, each by more than any stated margin, and it's otherwise too close to tell if one is within that margin. Signs are counted likewise. A percentage is null where the mean size is within the margin. Agreement between methods doesn't show that they're right.", "quantities": [{"quantity": "barrier for hopping, in the easiest direction, in eV", "methods_and_checks": ["Plane-wave PAW in the DFT code. Sites and paths were searched on a learned potential that was corrected to each member's first method, and were converged in every semilocal one, while any hybrid's values are single points. A barrier for hopping is the highest saddle on the lowest route that was found from the adatom's lowest site to a copy of it, less that site's energy. On flat faces, mostly of metals, r²SCAN+rVV10's barriers have a median error of 26% against 87 measurements, which misses our mark of 20%."], "members": [{"member": "W(100)", "note": "Its own record lists a doubt.", "r²SCAN+rVV10": 1.84, "PBEsol": 1.803, "RPBE": 1.839}, {"member": "W(110)", "r²SCAN+rVV10": 0.815, "PBEsol": 0.813, "RPBE": 0.777}, {"member": "W(211)", "note": "Its own record lists a doubt.", "PBEsol": 0.764, "r²SCAN+rVV10": 0.781, "RPBE": 0.736}], "agreement": {"margin": 0.02, "all methods": {"on_each_member's_sign": {"agree": 3, "disagree": 0}, "on_each_pair's_order": {"agree": 3, "disagree": 0}}, "PBEsol against r²SCAN+rVV10": {"on_each_member's_sign": {"agree": 3, "disagree": 0}, "on_each_pair's_order": {"agree": 3, "disagree": 0}, "mean_difference": -0.0187, "mean_absolute_difference_as_percent_of_the_mean_size": 1.6, "mean_absolute_difference_in_changes_between_members_as_percent_of_their_mean_size": 3.3}, "RPBE against r²SCAN+rVV10": {"on_each_member's_sign": {"agree": 3, "disagree": 0}, "on_each_pair's_order": {"agree": 3, "disagree": 0}, "mean_difference": -0.028, "mean_absolute_difference_as_percent_of_the_mean_size": 2.4, "mean_absolute_difference_in_changes_between_members_as_percent_of_their_mean_size": 4.2}}}, {"quantity": "barrier for hopping, in any other direction, in eV", "methods_and_checks": ["Plane-wave PAW in the DFT code. Sites and paths were searched on a learned potential that was corrected to each member's first method, and were converged in every semilocal one, while any hybrid's values are single points. A barrier for hopping is the highest saddle on the lowest route that was found from the adatom's lowest site to a copy of it, less that site's energy. On flat faces, mostly of metals, r²SCAN+rVV10's barriers have a median error of 26% against 87 measurements, which misses our mark of 20%."], "members": [{"member": "W(100)", "note": "Its own record lists a doubt.", "r²SCAN+rVV10": 2.343, "PBEsol": 2.351, "RPBE": 2.186}, {"member": "W(211)", "note": "Its own record lists a doubt.", "PBEsol": 2.86, "r²SCAN+rVV10": 2.769, "RPBE": 2.555}], "agreement": {"margin": 0.02, "all methods": {"on_each_member's_sign": {"agree": 2, "disagree": 0}, "on_each_pair's_order": {"agree": 1, "disagree": 0}}, "PBEsol against r²SCAN+rVV10": {"on_each_member's_sign": {"agree": 2, "disagree": 0}, "on_each_pair's_order": {"agree": 1, "disagree": 0}, "mean_difference": 0.0495, "mean_absolute_difference_as_percent_of_the_mean_size": 1.9, "mean_absolute_difference_in_changes_between_members_as_percent_of_their_mean_size": 19.5}, "RPBE against r²SCAN+rVV10": {"on_each_member's_sign": {"agree": 2, "disagree": 0}, "on_each_pair's_order": {"agree": 1, "disagree": 0}, "mean_difference": -0.185, "mean_absolute_difference_as_percent_of_the_mean_size": 7.3, "mean_absolute_difference_in_changes_between_members_as_percent_of_their_mean_size": 13.4}}}, {"quantity": "barrier for exchange with a surface atom, in eV", "methods_and_checks": ["Plane-wave PAW in the DFT code. Sites and paths were searched on a learned potential that was corrected to each member's first method, and were converged in every semilocal one, while any hybrid's values are single points. In an exchange the adatom takes a surface atom's place, and that atom becomes the adatom. On flat faces, mostly of metals, r²SCAN+rVV10's barriers have a median error of 26% against 87 measurements, which misses our mark of 20%."], "members": [{"member": "W(100)", "note": "Its own record lists a doubt.", "r²SCAN+rVV10": 2.359, "PBEsol": 2.072, "RPBE": 2.186}, {"member": "W(211)", "note": "Its own record lists a doubt.", "PBEsol": 1.869, "r²SCAN+rVV10": 1.973, "RPBE": 1.813}], "agreement": {"margin": 0.02, "all methods": {"on_each_member's_sign": {"agree": 2, "disagree": 0}, "on_each_pair's_order": {"agree": 1, "disagree": 0}}, "PBEsol against r²SCAN+rVV10": {"on_each_member's_sign": {"agree": 2, "disagree": 0}, "on_each_pair's_order": {"agree": 1, "disagree": 0}, "mean_difference": -0.196, "mean_absolute_difference_as_percent_of_the_mean_size": 9.0, "mean_absolute_difference_in_changes_between_members_as_percent_of_their_mean_size": 47.4}, "RPBE against r²SCAN+rVV10": {"on_each_member's_sign": {"agree": 2, "disagree": 0}, "on_each_pair's_order": {"agree": 1, "disagree": 0}, "mean_difference": -0.167, "mean_absolute_difference_as_percent_of_the_mean_size": 7.7, "mean_absolute_difference_in_changes_between_members_as_percent_of_their_mean_size": 3.4}}}, {"quantity": "adsorption energy, in eV", "methods_and_checks": ["Plane-wave PAW in the DFT code. Sites and paths were searched on a learned potential that was corrected to each member's first method, and were converged in every semilocal one, while any hybrid's values are single points. An adsorption energy is from the clean slab and the free atom, and is negative where the atom binds. Against 26 measured adsorption energies of metal atoms, nearly all on metals, r²SCAN+rVV10's median error is 26% (0.53 eV; always guessing the measured median gives 15%), and it binds too strongly in 21. That misses our mark of 10%."], "members": [{"member": "W(100)", "note": "Its own record lists a doubt.", "r²SCAN+rVV10": -6.028, "PBEsol": -7.187, "RPBE": -5.781}, {"member": "W(110)", "r²SCAN+rVV10": -5.324, "PBEsol": -6.302, "RPBE": -5.134}, {"member": "W(211)", "note": "Its own record lists a doubt.", "PBEsol": -6.675, "r²SCAN+rVV10": -5.563, "RPBE": -5.333}], "agreement": {"margin": 0.02, "all methods": {"on_each_member's_sign": {"agree": 3, "disagree": 0}, "on_each_pair's_order": {"agree": 3, "disagree": 0}}, "PBEsol against r²SCAN+rVV10": {"on_each_member's_sign": {"agree": 3, "disagree": 0}, "on_each_pair's_order": {"agree": 3, "disagree": 0}, "mean_difference": -1.08, "mean_absolute_difference_as_percent_of_the_mean_size": 19.2, "mean_absolute_difference_in_changes_between_members_as_percent_of_their_mean_size": 25.7}, "RPBE against r²SCAN+rVV10": {"on_each_member's_sign": {"agree": 3, "disagree": 0}, "on_each_pair's_order": {"agree": 3, "disagree": 0}, "mean_difference": 0.222, "mean_absolute_difference_as_percent_of_the_mean_size": 3.9, "mean_absolute_difference_in_changes_between_members_as_percent_of_their_mean_size": 8.1}}}]}